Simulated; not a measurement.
{"formula": "Ni(CO3)(O2)", "space_group": "P1", "property": "surface energy and band edges", "of": {"face": "(0 0 1)", "terminations": ["O, with O at 0.50 Å and O at 2.17 Å beneath it as cut", "O, with CO at 0.88 Å beneath it as cut"]}, "method": {"name": "r²SCAN+U+rVV10 (U = 2.4 eV on Ni) on a slab", "program": "dft"}, "notes": ["The cut breaks no bond between nearest neighbours.", "The slab's two sides differ, so its energy and stress are their means, and any pair of numbers is in the order of the terminations.", "With a U, the d or f electrons at a face may have several states, and no other was sought.", "The slab is bare and stoichiometric. A learned potential (PET-OMat) chose its cut.", "The remaining notes are on the crystal's structure and ground state.", "In our tests on oxides, the gap in r²SCAN with a U missed measured ones by 0.5 eV on average, and was about as often too wide as too narrow.", "r²SCAN+U+rVV10 can choose the wrong magnetic order, or give one to a crystal that really has none."], "caution": "Some of these results are doubtful; see the notes after them.", "values": {"mean_surface_energy_J_per_m2": null, "ionisation_energy_eV": null, "electron_affinity_eV": null}, "structure": {"cell": {"a": 3.103, "b": 4.494, "c": 6.016, "alpha": 79.88, "beta": 82.16, "gamma": 87.12}, "sites": [["Ni", "1a", 0, 0, 0], ["C", "1a", 0.5799, 0.4318, 0.081], ["O", "1a", 0.0451, 0.7053, 0.54], ["O", "1a", 0.1429, 0.9115, 0.626], ["O", "1a", 0.4973, 0.309, 0.9097], ["O", "1a", 0.4944, 0.7171, 0.0814], ["O", "1a", 0.7809, 0.2734, 0.2303]], "relaxed_in": "r²SCAN+U+rVV10 (U = 2.4 eV on Ni)", "starting_structure": "a calculated one from the Alexandria database", "slab": {"atoms": 42, "thickness_A": 17.6, "surface_cell": {"a": 3.1, "b": 8.99, "gamma": 87.1}}}, "ground_state": {"method": "r²SCAN+U+rVV10", "program": "dft", "energy_above_hull_meV_per_atom": 162, "magnetic_order": "antiferromagnetic"}, "notes_on_the_results": {"notes": ["As cut, the slab has an electric field inside, from a polar cut or from charge that passes between its sides, and it wasn't relaxed. Another termination of this face needn't have one. Such a field tilts a slab's levels, and makes its energy depend on its thickness. So its figures are unreliable, and none is given as a value.", "The remaining notes are on the crystal's structure and ground state.", "The crystal holds O₂ or O₃ units that are hardly reduced. They gain from oxygen's fitted energy without having reacted, so it looks more stable than it is."], "on_the_method": {"known_error": "None applies, since it gives no value."}}, "run_times": {"this_property": ["The learned potential PET-OMat, first guess at the structure, which DFT may not use (14 atoms): 12 s on 4 vCPUs (AMD EPYC).", "The learned potential PET-OMat, screening and relaxations of candidate slabs (at most 96 atoms, 12 faces): 7.2 min on 16 vCPUs (AMD EPYC).", "r²SCAN+U+rVV10 single point, 6 runs (spin-polarised): from 13 s (14 atoms, 105 k-points) to 5.0 min (42 atoms, 126 k-points, cell with vacuum) on 16 vCPUs (Intel Xeon), summing to 13 min.", "r²SCAN+U+rVV10 single point with band energies (14 atoms, 48 k-points, bands at 1 k-point, spin-polarised): 5 s on 16 vCPUs (AMD EPYC).", "HSE06 single point with band energies (14 atoms, 48 k-points, bands at 4 k-points, spin-polarised): 2.1 min on 16 vCPUs (Intel Xeon).", "Together these used 6.1 vCPU-hours.", "These runs were for 2 cuts of its faces together."]}}